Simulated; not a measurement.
{"formula": "Y2O2Te", "space_group": "I4/mmm", "property": "effective masses", "method": {"name": "r²SCAN without spin–orbit coupling or phonons, as the bare bands' conductivity masses, averaged over each edge's carriers at 300 K", "program": "The DFT code and BoltzTraP2 26.3.1", "known_error": "In our tests against HSE06 with spin–orbit coupling, r²SCAN's mean masses were 8% off for the electrons of 12 semiconductors and 13% off for the holes of nine, which were mostly too light."}, "notes": ["A carrier's mass is the harmonic mean over directions.", "The distance to the next band is the least at one k-point, among the states within 0.1 eV of the edge.", "Spin–orbit coupling on its heavy atoms can change the masses markedly.", "Values are capped at 50 mₑ. A heavier mass is only rough, and the interpolation's noise can make it far too light.", "Coordinates of k are in the reciprocal axes of the conventional cell.", "The remaining notes are on the crystal's structure and ground state.", "The gap in r²SCAN is typically 20 to 30% too narrow, by our tests."], "values": {"electron_mass_mₑ": 1.6, "electron_masses_by_direction_mₑ": {"in the ab plane": 1.1, "along c": "over 50"}, "electron_density_of_states_mass_mₑ": 3.6, "effective_density_of_conduction_states_at_300_K_per_cm3": 1.7e+20, "conduction_bottom_at": "zone-boundary point k = (0.5, 0.5, 0)", "distance_to_the_next_conduction_band_eV": 1.38, "hole_mass_mₑ": 0.46, "hole_masses_by_direction_mₑ": {"in the ab plane": 0.32, "along c": 6.6}, "hole_density_of_states_mass_mₑ": 2.9, "effective_density_of_valence_states_at_300_K_per_cm3": 1.2e+20, "valence_top_at": "near k = (0.43, 0, 0)", "distance_to_the_next_valence_band_eV": 1.44}, "structure": {"cell": {"a": 3.924, "c": 12.464}, "sites": [["Y", "4e", 0, 0, 0.3367], ["O", "4d", 0, 0.5, 0.25], ["Te", "2a", 0, 0, 0]], "relaxed_in": "r²SCAN", "starting_structure": "a calculated one from the Materials Project"}, "ground_state": {"method": "r²SCAN", "program": "dft", "energy_above_hull_meV_per_atom": 0, "magnetic_order": "none"}, "notes_on_the_results": {"notes": ["Electrons, whose edge lies at the zone-boundary point k = (0.5, 0.5, 0): 1.07 mₑ in the ab plane and 120 along c, with a harmonic mean of 1.60. Their density-of-states mass, with all bands and valleys, is 3.60 mₑ. At the edge's own wavevector, the next band lies 1.43 eV higher. Among the states within 0.1 eV of the edge, that vertical distance falls to about 1.38 eV."]}, "run_times": {"this_property": ["r²SCAN single point with band energies, 6 runs (5 atoms, 100 k-points): from 5 s (bands at 60 k-points) to 9 s (bands at 320 k-points) on 4 vCPUs (AMD EPYC), summing to 46 s.", "BoltzTraP2, band interpolation and Boltzmann transport (5 atoms, 3 bands, 753 irreducible k-points): 30 s on 4 vCPUs (AMD EPYC).", "Together these used 5.1 vCPU-minutes."]}}